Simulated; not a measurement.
{"formula": "Ti2Ru3As2", "space_group": "R3m", "property": "lattice thermal conductivity", "of": {"temperature_K": 300}, "method": {"name": "the phonons' Boltzmann equation with three-phonon, four-phonon and isotope scattering, and wave-like tunnelling between branches, on forces from r²SCAN", "program": "The DFT code, phono3py 4.13 and FourPhonon 1.3, with our own scripts for the force constants", "known_error": "In our test of r²SCAN near 300 K on 44 crystals that are bonded in three dimensions, it lay typically 13% above single crystals' measured values and 50% above polycrystals', and one in ten was off by a factor of 2."}, "notes": ["The conductivity is a mean over directions, for the perfect lattice as it is at 0 K, whether or not that survives to this temperature.", "The force constants were fitted to the forces in 178 randomly displaced supercells, with Born charges found by perturbation theory with r²SCAN.", "The strongest bonds set the cubic forces' share, which says little of a loosely held atom.", "The carriers' medians are weighted by the heat that each mode carries, and that of the free path needn't be the product of the other two. These medians follow whichever modes still carry the heat, so more scattering can raise them.", "Branches are counted from the lowest at each wavevector.", "The phonons' mesh has 1,521 wavevectors, and a listed mode's share of the heat is that of all its equivalent wavevectors together. The modes nearest Γ also stand for the longer waves that the mesh misses, so their shares, and those of the lowest frequencies, depend on the mesh.", "Tunnelling between branches is in the conductivity, and is left out of the shares of the heat and of the medians.", "The grains' walls are taken to scatter every phonon. The values by axis within one grain include tunnelling.", "The crystal is taken as perfectly ordered, and any mixing of its elements on one kind of site, as in a solid solution, would usually lower the conductivity, and greatly if their masses differ widely.", "An element's sites are numbered in the order in which the structure lists them.", "Wavevectors q are in the reciprocal axes of the conventional cell."], "values": {"conductivity_W_per_m_K": 11, "conductivity_by_axis_W_per_m_K": {"a": 12, "b": 12, "c": 9.1}, "isotopically_pure_conductivity_W_per_m_K": 12, "conductivity_in_100_nm_grains_W_per_m_K": 7.7, "conductivity_by_axis_within_one_100_nm_grain_W_per_m_K": {"a": 8.6, "b": 8.6, "c": 6.0}, "frequency_below_which_heat_is_carried_in_100_nm_grains_cm-1": {"50%": 112, "90%": 195}, "percent_of_heat_by_the_lowest_three_branches_in_100_nm_grains": 65, "lattice_thermal_diffusivity_mm2_per_s": 4.4, "isochoric_heat_capacity_MJ_per_m3_K": 2.53, "heat_carriers": {"median_free_path_nm": 28, "median_speed_km_per_s": 2.9, "median_lifetime_ps": 9.2, "percent_of_heat_capacity_that_carries_half_the_heat": 2.5}, "frequency_below_which_heat_is_carried_cm-1": {"50%": 93, "90%": 183}, "percent_of_heat_by_frequency_cm-1": {"0 to 25": 5, "25 to 50": 15, "50 to 75": 18, "75 to 100": 16, "100 to 125": 17, "125 to 150": 12, "150 to 175": 6, "175 to 200": 5, "200 to 225": 5, "over 225": 2}, "percent_of_heat_by_branch": {"1": 23, "2": 23, "3": 28, "4": 5, "5": 6, "6": 2, "7 to 21": 14}, "modes_that_carry_the_most_heat": [{"branch": 3, "at": "q = (1/13, 0, 0)", "equivalent_wavevectors": 6, "frequency_cm-1": 44, "speed_km_per_s": 6.2, "lifetime_ps": 33, "percent_of_heat": 3.4}, {"branch": 3, "at": "q = (1/13, 0, 1/3)", "equivalent_wavevectors": 6, "frequency_cm-1": 53, "speed_km_per_s": 5.9, "lifetime_ps": 34, "percent_of_heat": 2.5}, {"branch": 3, "at": "q = (0, 1/13, 1/3)", "equivalent_wavevectors": 6, "frequency_cm-1": 53, "speed_km_per_s": 5.8, "lifetime_ps": 30, "percent_of_heat": 2.2}, {"branch": 2, "at": "q = (1/13, 0, 0)", "equivalent_wavevectors": 6, "frequency_cm-1": 24, "speed_km_per_s": 3.3, "lifetime_ps": 64, "percent_of_heat": 1.9}, {"branch": 3, "at": "q = (1/13, 1/13, 1/3)", "equivalent_wavevectors": 12, "frequency_cm-1": 80, "speed_km_per_s": 5.6, "lifetime_ps": 17, "percent_of_heat": 1.9}, {"branch": 1, "at": "q = (1/13, 0, 0)", "equivalent_wavevectors": 6, "frequency_cm-1": 21, "speed_km_per_s": 3.0, "lifetime_ps": 64, "percent_of_heat": 1.6}, {"branch": 3, "at": "q = (0, 0, 1/3)", "equivalent_wavevectors": 2, "frequency_cm-1": 33, "speed_km_per_s": 6.0, "lifetime_ps": 58, "percent_of_heat": 1.5}, {"branch": 1, "at": "q = (0, 1/13, 1/3)", "equivalent_wavevectors": 6, "frequency_cm-1": 28, "speed_km_per_s": 3.1, "lifetime_ps": 56, "percent_of_heat": 1.2}], "heat_capacity_weighted_anharmonic_linewidth_percent_of_frequency": 0.52, "cubic_forces_at_classical_thermal_displacements_percent_of_harmonic": 13, "four_phonon_percent_of_heat_carrying_phonons_scattering": 5, "tunnelling_percent_of_conductivity": 1}, "structure": {"cell": {"a": 4.211, "c": 20.565}, "sites": [["Ti", "3a", 0, 0, 0], ["Ti", "3a", 0, 0, 0.4889], ["Ru", "3a", 0, 0, 0.1227], ["Ru", "3a", 0, 0, 0.6173], ["Ru", "3a", 0, 0, 0.8719], ["As", "3a", 0, 0, 0.2523], ["As", "3a", 0, 0, 0.7403]], "relaxed_in": "r²SCAN", "starting_structure": "a calculated one from the Open Quantum Materials Database"}, "ground_state": {"method": "r²SCAN", "program": "dft", "energy_above_hull_meV_per_atom": 29, "magnetic_order": "none"}, "notes_on_the_results": {"notes": ["The conductivity would be 6% higher without four-phonon scattering, and unchanged in the relaxation-time approximation.", "Our own correction for the longest sound waves, which phono3py's mesh samples poorly, gives 8% of the conductivity.", "By the fitted force constants, the lowest optical mode at Γ is 133 cm⁻¹, moving the atoms mostly perpendicular to c, with 56% of its kinetic energy on Ru (30% on Ru2 and 26% on Ru1), 33% on As (20% on As1 and 13% on As2) and 10% on Ti; and the lowest mode of the waves that double the cell, at q = (0, 0, 3/2), is 60 cm⁻¹, moving the atoms mostly perpendicular to c, with 69% of its kinetic energy on Ru (28% on Ru3 and 21% on Ru2), 19% on As (16% on As1) and 12% on Ti. A mode can be low because its atoms are heavy, so these shares needn't show which atom is held most loosely.", "A separate calculation of its harmonic spectrum, by frozen waves, found no imaginary mode at its own wavevectors.", "The remaining notes are on the crystal's structure and ground state.", "At its size, the gap in r²SCAN is typically 20 to 40% too narrow, by our tests, and can be under half the real one."]}, "run_times": {"this_property": ["Drawing of randomly displaced supercells: 2 s on 4 vCPUs (AMD EPYC).", "r²SCAN single point, 154 runs: from 10 s (21 atoms, 16 k-points) to 90 s (35 atoms, 12 k-points) on 4 vCPUs (AMD EPYC), summing to 73 min.", "r²SCAN single point, 28 runs: from 11 s (35 atoms, 18 k-points) to 30 s (35 atoms, 36 k-points) on 16 vCPUs (AMD EPYC), summing to 7.3 min.", "r²SCAN DFPT permittivity and Born charges with their ground state (7 atoms, 392 k-points, further k-points of its own for the field's response): 19 s on 16 vCPUs (AMD EPYC).", "phono3py and FourPhonon, phonon Boltzmann transport with three-phonon scattering and randomly sampled four-phonon processes, after a fit of force constants to given forces (7 atoms, 1,521 three-phonon q-points): 4.5 min on 16 vCPUs (Intel Xeon).", "Together these used 8.1 vCPU-hours."]}}